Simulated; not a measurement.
{"formula": "SrMgZnF6", "space_group": "P-31c", "property": "point defect", "of": {"defect": "F vacancy"}, "method": {"name": "HSE06 supercell at one k-point, with the atoms held where r²SCAN left them after a search in PBEsol, and corrected for its size", "program": "VASP 6.6.1, with our DFT code for the band gap and the permittivities, and pydefect 0.10.1 for the correction", "known_error": "Seven anion vacancies' levels were 0.5 eV from measured ones on average."}, "notes": ["Charges from +1 to −1 were calculated, in a supercell of 72 atoms whose images lie 10.4 Å apart. There, at one mean-value k-point, away from Γ, VASP relaxed seven defect structures with PBEsol, and then, with r²SCAN, the best at each charge that the defect held. A relaxation stops, often at its first step in the second functional, once it is predicted to gain under 4 meV more in the first or 8 meV in the second, and that gain is counted. One that runs out of steps may have up to 50 meV left. The size correction (after Kumagai and Oba) uses a static permittivity of 6.3 to 7.4 by axis.", "Only the nearest neighbours are listed, so longer bonds may be left out.", "The remaining notes are on the crystal's structure and ground state.", "The gap of a halide in r²SCAN is typically 25 to 35% too narrow, by our tests."], "caution": "Some of these results are doubtful; see the notes after them.", "structure": {"cell": {"a": 5.268, "c": 10.397}, "sites": [["Sr", "2b", 0, 0, 0], ["Mg", "2c", "1/3", "2/3", 0.25], ["Zn", "2d", "2/3", "1/3", 0.25], ["F", "12i", 0.0065, 0.3696, 0.1439]], "relaxed_in": "r²SCAN", "starting_structure": "a calculated one from the Alexandria database"}, "values": {"host_band_gap_eV": 7.86, "stable_charges": [1, -1], "further_charges_may_be_stable": true, "transition_levels": [{"charges": "+1/-1", "above_valence_band_eV": 5.92, "below_conduction_band_eV": 1.94}]}, "ground_state": {"method": "r²SCAN", "program": "our DFT code", "energy_above_hull_meV_per_atom": 17, "magnetic_order": "none"}, "notes_on_the_results": {"notes": ["VASP then ran HSE06 on three of the defect's structures and on the perfect cell, with the atoms held. Those are the states that were stable in r²SCAN or might become so, and the hybrid hasn't tested any other charge. The valence-band top is the perfect cell's highest level, moved by r²SCAN's step from its k-point to the true top, and the gap of 7.9 eV is HSE06's by our DFT code.", "As the Fermi level rises through the gap, the defect's charge goes from +1 to −1. (+1/−1) lies 5.92 eV above the valence-band top and 1.94 eV below the conduction-band bottom. It takes more than one electron at once, but there the charge 0 lies 0.03 eV higher, so near that a negative U isn't shown.", "Counting from the valence-band top, the study from r²SCAN's energies, in the same gap, has (+1/−1) at 5.83 eV.", "At a charge of +1, its nearest Mg (at first 1.98 Å away) moves about 0.25 Å outwards, and its nearest Zn (at first 2.03 Å away) moves about 0.25 Å outwards. At a charge of −1, one Zn atom nearby moves 1.1 Å towards the site, and then has 2 F at 2.16 to 2.22 Å.", "HSE06 often makes so wide a gap too narrow, by a few tenths of an eV or, in the widest, by over 2 eV, so levels may lie further from one edge or both than is given, and one just inside the true gap may be missed."]}, "run_times": {"this_property": ["Our DFT code, r²SCAN single point (18 atoms, 48 k-points): 7 s on 4 vCPUs (Intel Xeon).", "Our DFT code, HSE06 single point with band energies (18 atoms, 32 k-points, bands at 1 k-point): 26 s on 16 vCPUs (AMD EPYC).", "Our DFT code, r²SCAN single point with band energies (18 atoms, 75 k-points, bands at 4 k-points): 9 s on 4 vCPUs (Intel Xeon).", "Our DFT code, r²SCAN DFPT Γ-point phonons, permittivity and Born charges with their ground state (18 atoms, 48 k-points, further k-points of its own for the field's response): 34 s on 16 vCPUs (AMD EPYC).", "pydefect, finite-size charge corrections, 8 runs: 2 to 5 s each on 4 vCPUs, summing to 22 s.", "Its runs, timed or not, include those on the perfect crystal, and the semilocal search for the defect's structures."]}}